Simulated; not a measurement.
{"formula": "Ba3TiO5", "space_group": "I4/mcm", "property": "core-level shift in X-ray photoemission", "of": {"line": "Ti 2p", "reference": "titanium, in space group 194"}, "method": {"name": "r²SCAN without spin–orbit coupling, with a core electron taken out of one atom in a supercell of 72 atoms, and the valence electrons relaxed (ΔSCF). Our own script subtracts the reference crystal's result", "program": "VASP 6.6.1, with our DFT code and pydefect 0.10.1 for a charged supercell's images", "known_error": "In our tests on 16 lines of oxides with a gap, 11 shifts were 0.4 to 1.5 eV above the measured ones, by 1.1 on average, and the others, which were Ti's and those of the narrow-gap Bi₂O₂Se, were up to 0.8 below them."}, "notes": ["The hole leaves the supercell charged. The screening part includes a correction of +0.48 eV for its periodic images, with the electrons' permittivity of 3.9 that our DFT code gives in r²SCAN.", "Counted from the valence band's top, as the known error's measurements of such crystals are too, a shift tells as much of that top as of the atom's charge. Counted from the Fermi level, as most spectra are, the line would lie higher by up to that top's real distance from the conduction band. The top is r²SCAN's, whose error differs between kinds of state, so a small shift between two crystals with unlike tops may be the functional's.", "A positive shift is a higher binding energy than the reference's. The initial-state part is from the level's depth in the ground state, and the screening part is positive where the hole is screened less well than in the reference. Satellites, vibrations and surfaces are left out.", "The level's depth is from the crystal's own cell, and the screening part from two runs of the supercell with the same settings, with the hole and without. There the hole's atom is a species of its own, and the others may have softer PAW files.", "The reference was calculated at its measured structure.", "The remaining notes are on the crystal's structure and ground state.", "In a wide-gap oxide of Ti, V, Nb, Ta, Mo or W, the gap in r²SCAN is typically 0 to 15% below the measured edge of absorption, by our tests."], "values": {"binding_energy_from_the_valence_band_top_eV": 455.15, "binding_energy_shift_eV": 1.35, "initial_state_part_eV": -1.01, "screening_part_eV": 2.36, "counted_from": "the valence band's top", "reference_counted_from": "the Fermi level"}, "structure": {"cell": {"a": 7.31, "c": 11.895}, "sites": [["Ba", "4a", 0, 0, 0.25], ["Ba", "8h", 0.1799, 0.6799, 0], ["Ti", "4b", 0, 0.5, 0.25], ["O", "4c", 0, 0, 0], ["O", "16l", 0.1391, 0.6391, 0.3427]], "relaxed_in": "r²SCAN", "starting_structure": "a calculated one from the Materials Project"}, "ground_state": {"method": "r²SCAN", "program": "our DFT code", "energy_above_hull_meV_per_atom": 0, "magnetic_order": "none"}, "run_times": {"this_property": ["Our DFT code, r²SCAN DFPT permittivity and Born charges with their ground state (18 atoms, 32 k-points, further k-points of its own for the field's response): 16 s on 16 vCPUs (AMD EPYC).", "pydefect, image-charge correction: 1 s on 4 vCPUs (Intel Xeon).", "Its runs, timed or not, include those on its reference."]}}